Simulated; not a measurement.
{"material": "W in Au", "family": "solutes and stacking faults in silver and gold", "design": {"metal": "Au", "solute": "W"}, "subject": "A solute's effect on the intrinsic stacking fault of an fcc metal", "method": "The DFT code: r²SCAN with PAW at 420 eV and Gaussian smearing of 0.2 eV, extrapolated to none. Periodic stacks of six close-packed layers of four atoms, with and without an intrinsic fault, have their atoms relaxed in a fixed cell, on a mesh of 15×15×5 k-points, or 17×17×6 in Cu. A solute's volume comes from the stress in a cube of 108 atoms, which the learned potential PET-OMat relaxes first. It has 6×6×6 k-points, or 3×3×3 where a solute off centre leaves too little symmetry, which moved three solutes' volumes by 0.3 to 0.8 Å³. Solutes from Ti to Co, Nb to Ru and Ta to Os are given a starting spin. If PET-OMat finds that a rattle lowers any stack with the solute, all four start from its rattled minima. Those stacks, and the ones with spin in Ag or Au, have 11×11×4 k-points, or 13×13×5 in Cu.", "check_against_measurements": {"summary": "Six pure metals' faults were compared with the medians of electron microscopy's values (among them Cockayne 1971, Stobbs 1971, Jenkins 1972, Carter 1977, Mills 1989 and Balk 2001), and the ratio between two of them was about 30% off. Five solutes' slopes were 1.6 mJ/m² off for each at.%, against 2.7 for predicting no change: Sn in Ag (Ruff 1967), and in Cu, where ours were all steeper, Al (Carter 1977 and others), Mn (Phil. Mag. A 56, 161, 1987), Zn (Howie 1961) and Ge (J. Phys. Soc. Japan 18 Suppl. II, 118, 1963), the last two being single alloys of 8 to 10 at.% that we set against other studies' pure Cu. A sixth, Mg in Al (Kritzinger 1967), whose measured change is within its own error, was missed by 36. Those slopes took the pure metal as the zero. After tests in thicker stacks the third layer replaced it, and the same five are then 0.95 mJ/m² off, which is no fresh test. Differences between solutes were tested only within Cu, while nothing checks a solute in Au or the added volume.", "properties": {"slope of the stacking-fault energy": {"bar": "missed, with an error of 1.6 mJ/m² on five solutes in Cu and Ag, which is just at the bar and beats the 2.7 of predicting no change, though counting an imprecise measurement in Al would make both about 15, and the slope's zero has since been changed", "least_change_taken_as_resolved": "2.4 mJ/m² per at.%"}}}, "limits": "All is at 0 K. The solute takes the place of a metal atom and lies at random, so it doesn't gather at the fault, and whether it would dissolve or precipitate isn't tested. Each solute has six images of itself two bond lengths away in its layer, with their spins parallel. The third layer is the slope's zero, which leaves out whatever the solute does from afar, as by swelling the lattice. For six solutes in Cu, five of them picked since their third layer lay far from the pure metal's value, stacks of twelve layers gave slopes within 1.0 mJ/m² of these with their own farthest layer as the zero, and within 2.6 with the pure metal as the zero. All four slopes that were checked in Cu were 0.4 to 1.2 mJ/m² too negative, so the sign of a slope smaller than that is unsure. A solute with spin starts from one state in each cell, and no lower one is sought. In the DFT code, another start lowered the unrelaxed stack with the solute beside the fault by 0.04 to 0.06 eV for Ti in Ag, by 0.02 for V in Au, and by under 0.01 for six other pairs. There 0.01 eV is 0.4 mJ/m² in the slope, so the sign of Ti's in Ag is unsure.", "values": [{"property": "volume that one dissolved atom adds", "value": -1.04, "unit": "Å³"}, {"property": "stacking-fault energy of the pure metal", "value": 32.428, "unit": "mJ/m²"}, {"property": "slope of the stacking-fault energy", "value": 4.327, "unit": "mJ/m² per at.%"}], "report": "Au is fcc here, with a = 4.124 Å and a bulk modulus of 153 GPa.\nIn the grain, W (in place of one Au, 12 neighbours at 2.87 Å and the next at 4.17, +1.3 µB) changes the volume by -1.04 Å³, or -6% of one Au atom's. The learned potential PET-OMat relaxed that cell, and r²SCAN relaxed it further.\nAt 0 K, the intrinsic stacking fault of pure Au costs 32.4 mJ/m². With W as a quarter of the first, second or third layer from the fault, it costs 66.1, 42.5 or 27.2. In so thin a stack the solute's images can shift all three alike, so the third is taken as the zero. A random solution has the first two's differences from it on both sides of the fault, so each at.% changes the fault's energy by +4.33 mJ/m².\nW started with a spin, and keeps 1.9 µB with no fault, and 1.8, 1.8 and 1.8 µB with one.", "cells": [{"cell": "clean grain", "dft_version": "0.2.0", "k_mesh": [6, 6, 6], "energy_eV": -1421658.4147126144, "stress_GPa": [[-0.0061, 0.0, 0.0], [0.0, -0.0061, 0.0], [0.0, 0.0, -0.0061]], "total_site_moment_bohr_magnetons": 0.0, "start_made_by": "the ideal lattice", "start_angstrom": {"symbols": ["Au", "Au", "Au", "Au", "Au", "Au", "Au", "Au", "Au", "Au", "Au", "Au", "Au", "Au", "Au", "Au", "Au", "Au", "Au", "Au", "Au", "Au", "Au", "Au", "Au", "Au", "Au", "Au", "Au", "Au", "Au", "Au", "Au", "Au", "Au", "Au", "Au", "Au", "Au", "Au", "Au", "Au", "Au", "Au", "Au", "Au", "Au", "Au", "Au", "Au", "Au", "Au", "Au", "Au", "Au", "Au", "Au", "Au", "Au", "Au", "Au", "Au", "Au", "Au", "Au", "Au", "Au", "Au", "Au", "Au", "Au", "Au", "Au", "Au", "Au", "Au", "Au", "Au", "Au", "Au", "Au", "Au", "Au", "Au", "Au", "Au", "Au", "Au", "Au", "Au", "Au", "Au", "Au", "Au", "Au", "Au", "Au", "Au", "Au", "Au", "Au", "Au", "Au", "Au", "Au", "Au", "Au", "Au"], "cell": [[12.3729, 0.0, 0.0], [0.0, 12.3729, 0.0], [0.0, 0.0, 12.3729]], "positions": [[0.0, 0.0, 0.0], [0.0, 2.06215, 2.06215], [2.06215, 0.0, 2.06215], [2.06215, 2.06215, 0.0], [0.0, 0.0, 4.1243], [0.0, 2.06215, 6.18645], [2.06215, 0.0, 6.18645], [2.06215, 2.06215, 4.1243], [0.0, 0.0, 8.2486], [0.0, 2.06215, 10.31075], [2.06215, 0.0, 10.31075], [2.06215, 2.06215, 8.2486], [0.0, 4.1243, 0.0], [0.0, 6.18645, 2.06215], [2.06215, 4.1243, 2.06215], [2.06215, 6.18645, 0.0], [0.0, 4.1243, 4.1243], [0.0, 6.18645, 6.18645], [2.06215, 4.1243, 6.18645], [2.06215, 6.18645, 4.1243], [0.0, 4.1243, 8.2486], [0.0, 6.18645, 10.31075], [2.06215, 4.1243, 10.31075], [2.06215, 6.18645, 8.2486], [0.0, 8.2486, 0.0], [0.0, 10.31075, 2.06215], [2.06215, 8.2486, 2.06215], [2.06215, 10.31075, 0.0], [0.0, 8.2486, 4.1243], [0.0, 10.31075, 6.18645], [2.06215, 8.2486, 6.18645], [2.06215, 10.31075, 4.1243], [0.0, 8.2486, 8.2486], [0.0, 10.31075, 10.31075], [2.06215, 8.2486, 10.31075], [2.06215, 10.31075, 8.2486], [4.1243, 0.0, 0.0], [4.1243, 2.06215, 2.06215], [6.18645, 0.0, 2.06215], [6.18645, 2.06215, 0.0], [4.1243, 0.0, 4.1243], [4.1243, 2.06215, 6.18645], [6.18645, 0.0, 6.18645], [6.18645, 2.06215, 4.1243], [4.1243, 0.0, 8.2486], [4.1243, 2.06215, 10.31075], [6.18645, 0.0, 10.31075], [6.18645, 2.06215, 8.2486], [4.1243, 4.1243, 0.0], [4.1243, 6.18645, 2.06215], [6.18645, 4.1243, 2.06215], [6.18645, 6.18645, 0.0], [4.1243, 4.1243, 4.1243], [4.1243, 6.18645, 6.18645], [6.18645, 4.1243, 6.18645], [6.18645, 6.18645, 4.1243], [4.1243, 4.1243, 8.2486], [4.1243, 6.18645, 10.31075], [6.18645, 4.1243, 10.31075], [6.18645, 6.18645, 8.2486], [4.1243, 8.2486, 0.0], [4.1243, 10.31075, 2.06215], [6.18645, 8.2486, 2.06215], [6.18645, 10.31075, 0.0], [4.1243, 8.2486, 4.1243], [4.1243, 10.31075, 6.18645], [6.18645, 8.2486, 6.18645], [6.18645, 10.31075, 4.1243], [4.1243, 8.2486, 8.2486], [4.1243, 10.31075, 10.31075], [6.18645, 8.2486, 10.31075], [6.18645, 10.31075, 8.2486], [8.2486, 0.0, 0.0], [8.2486, 2.06215, 2.06215], [10.31075, 0.0, 2.06215], [10.31075, 2.06215, 0.0], [8.2486, 0.0, 4.1243], [8.2486, 2.06215, 6.18645], [10.31075, 0.0, 6.18645], [10.31075, 2.06215, 4.1243], [8.2486, 0.0, 8.2486], [8.2486, 2.06215, 10.31075], [10.31075, 0.0, 10.31075], [10.31075, 2.06215, 8.2486], [8.2486, 4.1243, 0.0], [8.2486, 6.18645, 2.06215], [10.31075, 4.1243, 2.06215], [10.31075, 6.18645, 0.0], [8.2486, 4.1243, 4.1243], [8.2486, 6.18645, 6.18645], [10.31075, 4.1243, 6.18645], [10.31075, 6.18645, 4.1243], [8.2486, 4.1243, 8.2486], [8.2486, 6.18645, 10.31075], [10.31075, 4.1243, 10.31075], [10.31075, 6.18645, 8.2486], [8.2486, 8.2486, 0.0], [8.2486, 10.31075, 2.06215], [10.31075, 8.2486, 2.06215], [10.31075, 10.31075, 0.0], [8.2486, 8.2486, 4.1243], [8.2486, 10.31075, 6.18645], [10.31075, 8.2486, 6.18645], [10.31075, 10.31075, 4.1243], [8.2486, 8.2486, 8.2486], [8.2486, 10.31075, 10.31075], [10.31075, 8.2486, 10.31075], [10.31075, 10.31075, 8.2486]]}, "relaxed_by_dft_angstrom": {"symbols": ["Au", "Au", "Au", "Au", "Au", "Au", "Au", "Au", "Au", "Au", "Au", "Au", "Au", "Au", "Au", "Au", "Au", "Au", "Au", "Au", "Au", "Au", "Au", "Au", "Au", "Au", "Au", "Au", "Au", "Au", "Au", "Au", "Au", "Au", "Au", "Au", "Au", "Au", "Au", "Au", "Au", "Au", "Au", "Au", "Au", "Au", "Au", "Au", "Au", "Au", "Au", "Au", "Au", "Au", "Au", "Au", "Au", "Au", "Au", "Au", "Au", "Au", "Au", "Au", "Au", "Au", "Au", "Au", "Au", "Au", "Au", "Au", "Au", "Au", "Au", "Au", "Au", "Au", "Au", "Au", "Au", "Au", "Au", "Au", "Au", "Au", "Au", "Au", "Au", "Au", "Au", "Au", "Au", "Au", "Au", "Au", "Au", "Au", "Au", "Au", "Au", "Au", "Au", "Au", "Au", "Au", "Au", "Au"], "cell": [[12.3729, 0.0, 0.0], [0.0, 12.3729, 0.0], [0.0, 0.0, 12.3729]], "positions": [[0.0, 0.0, 0.0], [0.0, 2.06215, 2.06215], [2.06215, 0.0, 2.06215], [2.06215, 2.06215, 0.0], [0.0, 0.0, 4.1243], [0.0, 2.06215, 6.18645], [2.06215, 0.0, 6.18645], [2.06215, 2.06215, 4.1243], [0.0, 0.0, 8.2486], [0.0, 2.06215, 10.31075], [2.06215, 0.0, 10.31075], [2.06215, 2.06215, 8.2486], [0.0, 4.1243, 0.0], [0.0, 6.18645, 2.06215], [2.06215, 4.1243, 2.06215], [2.06215, 6.18645, 0.0], [0.0, 4.1243, 4.1243], [0.0, 6.18645, 6.18645], [2.06215, 4.1243, 6.18645], [2.06215, 6.18645, 4.1243], [0.0, 4.1243, 8.2486], [0.0, 6.18645, 10.31075], [2.06215, 4.1243, 10.31075], [2.06215, 6.18645, 8.2486], [0.0, 8.2486, 0.0], [0.0, 10.31075, 2.06215], [2.06215, 8.2486, 2.06215], [2.06215, 10.31075, 0.0], [0.0, 8.2486, 4.1243], [0.0, 10.31075, 6.18645], [2.06215, 8.2486, 6.18645], [2.06215, 10.31075, 4.1243], [0.0, 8.2486, 8.2486], [0.0, 10.31075, 10.31075], [2.06215, 8.2486, 10.31075], [2.06215, 10.31075, 8.2486], [4.1243, 0.0, 0.0], [4.1243, 2.06215, 2.06215], [6.18645, 0.0, 2.06215], [6.18645, 2.06215, 0.0], [4.1243, 0.0, 4.1243], [4.1243, 2.06215, 6.18645], [6.18645, 0.0, 6.18645], [6.18645, 2.06215, 4.1243], [4.1243, 0.0, 8.2486], [4.1243, 2.06215, 10.31075], [6.18645, 0.0, 10.31075], [6.18645, 2.06215, 8.2486], [4.1243, 4.1243, 0.0], [4.1243, 6.18645, 2.06215], [6.18645, 4.1243, 2.06215], [6.18645, 6.18645, 0.0], [4.1243, 4.1243, 4.1243], [4.1243, 6.18645, 6.18645], [6.18645, 4.1243, 6.18645], [6.18645, 6.18645, 4.1243], [4.1243, 4.1243, 8.2486], [4.1243, 6.18645, 10.31075], [6.18645, 4.1243, 10.31075], [6.18645, 6.18645, 8.2486], [4.1243, 8.2486, 0.0], [4.1243, 10.31075, 2.06215], [6.18645, 8.2486, 2.06215], [6.18645, 10.31075, 0.0], [4.1243, 8.2486, 4.1243], [4.1243, 10.31075, 6.18645], [6.18645, 8.2486, 6.18645], [6.18645, 10.31075, 4.1243], [4.1243, 8.2486, 8.2486], [4.1243, 10.31075, 10.31075], [6.18645, 8.2486, 10.31075], [6.18645, 10.31075, 8.2486], [8.2486, 0.0, 0.0], [8.2486, 2.06215, 2.06215], [10.31075, 0.0, 2.06215], [10.31075, 2.06215, 0.0], [8.2486, 0.0, 4.1243], [8.2486, 2.06215, 6.18645], [10.31075, 0.0, 6.18645], [10.31075, 2.06215, 4.1243], [8.2486, 0.0, 8.2486], [8.2486, 2.06215, 10.31075], [10.31075, 0.0, 10.31075], [10.31075, 2.06215, 8.2486], [8.2486, 4.1243, 0.0], [8.2486, 6.18645, 2.06215], [10.31075, 4.1243, 2.06215], [10.31075, 6.18645, 0.0], [8.2486, 4.1243, 4.1243], [8.2486, 6.18645, 6.18645], [10.31075, 4.1243, 6.18645], [10.31075, 6.18645, 4.1243], [8.2486, 4.1243, 8.2486], [8.2486, 6.18645, 10.31075], [10.31075, 4.1243, 10.31075], [10.31075, 6.18645, 8.2486], [8.2486, 8.2486, 0.0], [8.2486, 10.31075, 2.06215], [10.31075, 8.2486, 2.06215], [10.31075, 10.31075, 0.0], [8.2486, 8.2486, 4.1243], [8.2486, 10.31075, 6.18645], [10.31075, 8.2486, 6.18645], [10.31075, 10.31075, 4.1243], [8.2486, 8.2486, 8.2486], [8.2486, 10.31075, 10.31075], [10.31075, 8.2486, 10.31075], [10.31075, 10.31075, 8.2486]]}}, {"cell": "grain with one W", "site": "in place of one Au, 12 neighbours at 2.87 Å and the next at 4.17, +1.3 µB", "energy_from_the_grain_eV": 0.0, "dft_version": "0.2.0", "k_mesh": [6, 6, 6], "energy_eV": -1418889.9138654405, "stress_GPa": [[0.0778, 0.0, -0.0], [0.0, 0.0778, -0.0], [-0.0, -0.0, 0.0778]], "total_site_moment_bohr_magnetons": 1.83, "start_made_by": "relaxation in the learned potential PET-OMat", "start_angstrom": {"symbols": ["W", "Au", "Au", "Au", "Au", "Au", "Au", "Au", "Au", "Au", "Au", "Au", "Au", "Au", "Au", "Au", "Au", "Au", "Au", "Au", "Au", "Au", "Au", "Au", "Au", "Au", "Au", "Au", "Au", "Au", "Au", "Au", "Au", "Au", "Au", "Au", "Au", "Au", "Au", "Au", "Au", "Au", "Au", "Au", "Au", "Au", "Au", "Au", "Au", "Au", "Au", "Au", "Au", "Au", "Au", "Au", "Au", "Au", "Au", "Au", "Au", "Au", "Au", "Au", "Au", "Au", "Au", "Au", "Au", "Au", "Au", "Au", "Au", "Au", "Au", "Au", "Au", "Au", "Au", "Au", "Au", "Au", "Au", "Au", "Au", "Au", "Au", "Au", "Au", "Au", "Au", "Au", "Au", "Au", "Au", "Au", "Au", "Au", "Au", "Au", "Au", "Au", "Au", "Au", "Au", "Au", "Au", "Au"], "cell": [[12.3729, 0.0, 0.0], [0.0, 12.3729, 0.0], [0.0, 0.0, 12.3729]], "positions": [[0.001141, 0.002503, 0.005775], [0.001141, 2.021139, 2.024411], [2.019778, 0.002503, 2.024411], [2.019778, 2.021139, 0.005775], [0.001141, 0.002503, 4.193595], [0.001141, 2.088383, 6.192225], [2.087021, 0.002503, 6.192225], [2.056856, 2.058218, 4.121055], [0.001141, 0.002503, 8.190855], [0.001141, 2.021139, 10.360039], [2.019778, 0.002503, 10.360039], [2.056856, 2.058218, 8.263395], [0.001141, 4.190323, 0.005775], [0.001141, 6.188953, 2.091655], [2.056856, 4.117783, 2.06149], [2.087021, 6.188953, 0.005775], [0.001141, 4.113098, 4.11637], [0.001141, 6.188953, 6.192225], [2.06527, 4.128758, 6.192225], [2.06527, 6.188953, 4.13203], [0.001141, 4.113098, 8.26808], [0.001141, 6.188953, 10.292795], [2.056856, 4.117783, 10.32296], [2.06527, 6.188953, 8.25242], [0.001141, 8.187583, 0.005775], [0.001141, 10.356767, 2.024411], [2.056856, 8.260123, 2.06149], [2.019778, 10.356767, 0.005775], [0.001141, 8.264808, 4.11637], [0.001141, 10.289523, 6.192225], [2.06527, 8.249148, 6.192225], [2.056856, 10.319688, 4.121055], [0.001141, 8.264808, 8.26808], [0.001141, 10.356767, 10.360039], [2.056856, 8.260123, 10.32296], [2.056856, 10.319688, 8.263395], [4.188961, 0.002503, 0.005775], [4.116422, 2.058218, 2.06149], [6.187591, 0.002503, 2.091655], [6.187591, 2.088383, 0.005775], [4.111736, 0.002503, 4.11637], [4.127396, 2.066632, 6.192225], [6.187591, 0.002503, 6.192225], [6.187591, 2.066632, 4.13203], [4.111736, 0.002503, 8.26808], [4.116422, 2.058218, 10.32296], [6.187591, 0.002503, 10.292795], [6.187591, 2.066632, 8.25242], [4.111736, 4.113098, 0.005775], [4.127396, 6.188953, 2.069904], [6.187591, 4.128758, 2.069904], [6.187591, 6.188953, 0.005775], [4.121116, 4.122478, 4.12575], [4.12695, 6.188953, 6.192225], [6.187591, 4.128312, 6.192225], [6.187591, 6.188953, 4.131584], [4.121116, 4.122478, 8.2587], [4.127396, 6.188953, 10.314546], [6.187591, 4.128758, 10.314546], [6.187591, 6.188953, 8.252866], [4.111736, 8.264808, 0.005775], [4.116422, 10.319688, 2.06149], [6.187591, 8.249148, 2.069904], [6.187591, 10.289523, 0.005775], [4.121116, 8.255428, 4.12575], [4.127396, 10.311274, 6.192225], [6.187591, 8.249594, 6.192225], [6.187591, 10.311274, 4.13203], [4.121116, 8.255428, 8.2587], [4.116422, 10.319688, 10.32296], [6.187591, 8.249148, 10.314546], [6.187591, 10.311274, 8.25242], [8.186221, 0.002503, 0.005775], [8.258761, 2.058218, 2.06149], [10.355405, 0.002503, 2.024411], [10.355405, 2.021139, 0.005775], [8.263447, 0.002503, 4.11637], [8.247787, 2.066632, 6.192225], [10.288162, 0.002503, 6.192225], [10.318327, 2.058218, 4.121055], [8.263447, 0.002503, 8.26808], [8.258761, 2.058218, 10.32296], [10.355405, 0.002503, 10.360039], [10.318327, 2.058218, 8.263395], [8.263447, 4.113098, 0.005775], [8.247787, 6.188953, 2.069904], [10.318327, 4.117783, 2.06149], [10.288162, 6.188953, 0.005775], [8.254066, 4.122478, 4.12575], [8.248233, 6.188953, 6.192225], [10.309913, 4.128758, 6.192225], [10.309913, 6.188953, 4.13203], [8.254066, 4.122478, 8.2587], [8.247787, 6.188953, 10.314546], [10.318327, 4.117783, 10.32296], [10.309913, 6.188953, 8.25242], [8.263447, 8.264808, 0.005775], [8.258761, 10.319688, 2.06149], [10.318327, 8.260123, 2.06149], [10.355405, 10.356767, 0.005775], [8.254066, 8.255428, 4.12575], [8.247787, 10.311274, 6.192225], [10.309913, 8.249148, 6.192225], [10.318327, 10.319688, 4.121055], [8.254066, 8.255428, 8.2587], [8.258761, 10.319688, 10.32296], [10.318327, 8.260123, 10.32296], [10.318327, 10.319688, 8.263395]]}, "relaxed_by_dft_angstrom": {"symbols": ["W", "Au", "Au", "Au", "Au", "Au", "Au", "Au", "Au", "Au", "Au", "Au", "Au", "Au", "Au", "Au", "Au", "Au", "Au", "Au", "Au", "Au", "Au", "Au", "Au", "Au", "Au", "Au", "Au", "Au", "Au", "Au", "Au", "Au", "Au", "Au", "Au", "Au", "Au", "Au", "Au", "Au", "Au", "Au", "Au", "Au", "Au", "Au", "Au", "Au", "Au", "Au", "Au", "Au", "Au", "Au", "Au", "Au", "Au", "Au", "Au", "Au", "Au", "Au", "Au", "Au", "Au", "Au", "Au", "Au", "Au", "Au", "Au", "Au", "Au", "Au", "Au", "Au", "Au", "Au", "Au", "Au", "Au", "Au", "Au", "Au", "Au", "Au", "Au", "Au", "Au", "Au", "Au", "Au", "Au", "Au", "Au", "Au", "Au", "Au", "Au", "Au", "Au", "Au", "Au", "Au", "Au", "Au"], "cell": [[12.3729, 0.0, 0.0], [0.0, 12.3729, 0.0], [0.0, 0.0, 12.3729]], "positions": [[0.001141, 0.002503, 0.005775], [0.001141, 2.0304, 2.033672], [2.029038, 0.002503, 2.033672], [2.029038, 2.0304, 0.005775], [0.001141, 0.002503, 4.172735], [0.001141, 2.078059, 6.192225], [2.076698, 0.002503, 6.192225], [2.06026, 2.061622, 4.124256], [0.001141, 0.002503, 8.211715], [0.001141, 2.0304, 10.350778], [2.029038, 0.002503, 10.350778], [2.06026, 2.061622, 8.260194], [0.001141, 4.169463, 0.005775], [0.001141, 6.188953, 2.081331], [2.06026, 4.120984, 2.064894], [2.076698, 6.188953, 0.005775], [0.001141, 4.11238, 4.115652], [0.001141, 6.188953, 6.192225], [2.061412, 4.128194, 6.192225], [2.061412, 6.188953, 4.131466], [0.001141, 4.11238, 8.268798], [0.001141, 6.188953, 10.303119], [2.06026, 4.120984, 10.319556], [2.061412, 6.188953, 8.252984], [0.001141, 8.208443, 0.005775], [0.001141, 10.347506, 2.033672], [2.06026, 8.256922, 2.064894], [2.029038, 10.347506, 0.005775], [0.001141, 8.265526, 4.115652], [0.001141, 10.299847, 6.192225], [2.061412, 8.249712, 6.192225], [2.06026, 10.316284, 4.124256], [0.001141, 8.265526, 8.268798], [0.001141, 10.347506, 10.350778], [2.06026, 8.256922, 10.319556], [2.06026, 10.316284, 8.260194], [4.168102, 0.002503, 0.005775], [4.119622, 2.061622, 2.064894], [6.187591, 0.002503, 2.081331], [6.187591, 2.078059, 0.005775], [4.111019, 0.002503, 4.115652], [4.126832, 2.062774, 6.192225], [6.187591, 0.002503, 6.192225], [6.187591, 2.062774, 4.131466], [4.111019, 0.002503, 8.268798], [4.119622, 2.061622, 10.319556], [6.187591, 0.002503, 10.303119], [6.187591, 2.062774, 8.252984], [4.111019, 4.11238, 0.005775], [4.126832, 6.188953, 2.066046], [6.187591, 4.128194, 2.066046], [6.187591, 6.188953, 0.005775], [4.125233, 4.126595, 4.129867], [4.12432, 6.188953, 6.192225], [6.187591, 4.125681, 6.192225], [6.187591, 6.188953, 4.128953], [4.125233, 4.126595, 8.254583], [4.126832, 6.188953, 10.318404], [6.187591, 4.128194, 10.318404], [6.187591, 6.188953, 8.255497], [4.111019, 8.265526, 0.005775], [4.119622, 10.316284, 2.064894], [6.187591, 8.249712, 2.066046], [6.187591, 10.299847, 0.005775], [4.125233, 8.251311, 4.129867], [4.126832, 10.315132, 6.192225], [6.187591, 8.252225, 6.192225], [6.187591, 10.315132, 4.131466], [4.125233, 8.251311, 8.254583], [4.119622, 10.316284, 10.319556], [6.187591, 8.249712, 10.318404], [6.187591, 10.315132, 8.252984], [8.207081, 0.002503, 0.005775], [8.25556, 2.061622, 2.064894], [10.346144, 0.002503, 2.033672], [10.346144, 2.0304, 0.005775], [8.264164, 0.002503, 4.115652], [8.248351, 2.062774, 6.192225], [10.298485, 0.002503, 6.192225], [10.314922, 2.061622, 4.124256], [8.264164, 0.002503, 8.268798], [8.25556, 2.061622, 10.319556], [10.346144, 0.002503, 10.350778], [10.314922, 2.061622, 8.260194], [8.264164, 4.11238, 0.005775], [8.248351, 6.188953, 2.066046], [10.314922, 4.120984, 2.064894], [10.298485, 6.188953, 0.005775], [8.24995, 4.126595, 4.129867], [8.250863, 6.188953, 6.192225], [10.31377, 4.128194, 6.192225], [10.31377, 6.188953, 4.131466], [8.24995, 4.126595, 8.254583], [8.248351, 6.188953, 10.318404], [10.314922, 4.120984, 10.319556], [10.31377, 6.188953, 8.252984], [8.264164, 8.265526, 0.005775], [8.25556, 10.316284, 2.064894], [10.314922, 8.256922, 2.064894], [10.346144, 10.347506, 0.005775], [8.24995, 8.251311, 4.129867], [8.248351, 10.315132, 6.192225], [10.31377, 8.249712, 6.192225], [10.314922, 10.316284, 4.124256], [8.24995, 8.251311, 8.254583], [8.25556, 10.316284, 10.319556], [10.314922, 8.256922, 10.319556], [10.314922, 10.316284, 8.260194]]}}, {"cell": "close-packed stack, pure, with no fault", "dft_version": "0.2.0", "k_mesh": [15, 15, 5], "energy_eV": -315924.10330173257, "stress_GPa": [[-0.015, 0.0, -0.0], [0.0, -0.015, -0.0], [-0.0, -0.0, -0.097]], "total_site_moment_bohr_magnetons": 0.0, "start_made_by": "the ideal lattice", "start_angstrom": {"symbols": ["Au", "Au", "Au", "Au", "Au", "Au", "Au", "Au", "Au", "Au", "Au", "Au", "Au", "Au", "Au", "Au", "Au", "Au", "Au", "Au", "Au", "Au", "Au", "Au"], "cell": [[5.832217, -0.0, -0.0], [2.916108, 5.050848, -0.0], [0.0, -0.0, 14.285955]], "positions": [[0.0, 0.0, 0.0], [1.458054, 2.525424, -0.0], [2.916108, -0.0, -0.0], [4.374163, 2.525424, -0.0], [1.458054, 0.841808, 2.380993], [2.916108, 3.367232, 2.380993], [4.374163, 0.841808, 2.380993], [5.832217, 3.367232, 2.380993], [2.916108, 1.683616, 4.761985], [4.374163, 4.20904, 4.761985], [5.832217, 1.683616, 4.761985], [7.290271, 4.20904, 4.761985], [4.374163, 2.525424, 7.142978], [2.916108, -0.0, 7.142978], [1.458054, 2.525424, 7.142978], [-0.0, -0.0, 7.142978], [5.832217, 3.367232, 9.52397], [4.374163, 0.841808, 9.52397], [2.916108, 3.367232, 9.52397], [1.458054, 0.841808, 9.52397], [7.290271, 4.20904, 11.904963], [5.832217, 1.683616, 11.904963], [4.374163, 4.20904, 11.904963], [2.916108, 1.683616, 11.904963]]}, "relaxed_by_dft_angstrom": {"symbols": ["Au", "Au", "Au", "Au", "Au", "Au", "Au", "Au", "Au", "Au", "Au", "Au", "Au", "Au", "Au", "Au", "Au", "Au", "Au", "Au", "Au", "Au", "Au", "Au"], "cell": [[5.832217, 0.0, 0.0], [2.916108, 5.050848, 0.0], [0.0, 0.0, 14.285955]], "positions": [[0.0, 0.0, 0.0], [1.458054, 2.525424, 0.0], [2.916109, 0.0, 0.0], [4.374163, 2.525424, 0.0], [1.458054, 0.841808, 2.380993], [2.916108, 3.367232, 2.380993], [4.374163, 0.841808, 2.380993], [5.832217, 3.367232, 2.380993], [2.916108, 1.683616, 4.761985], [4.374162, 4.20904, 4.761985], [5.832217, 1.683616, 4.761985], [7.290271, 4.20904, 4.761985], [4.374163, 2.525424, 7.142978], [2.916109, 0.0, 7.142978], [1.458054, 2.525424, 7.142978], [0.0, 0.0, 7.142978], [5.832217, 3.367232, 9.52397], [4.374163, 0.841808, 9.52397], [2.916108, 3.367232, 9.52397], [1.458054, 0.841808, 9.52397], [7.290271, 4.20904, 11.904963], [5.832217, 1.683616, 11.904963], [4.374162, 4.20904, 11.904963], [2.916108, 1.683616, 11.904963]]}}, {"cell": "close-packed stack, pure, with a fault", "dft_version": "0.2.0", "k_mesh": [15, 15, 5], "energy_eV": -315924.04367956345, "stress_GPa": [[0.1428, 0.0055, 0.0061], [0.0055, 0.1492, -0.0035], [0.0061, -0.0035, -0.6227]], "total_site_moment_bohr_magnetons": 0.0, "start_made_by": "the ideal lattice", "start_angstrom": {"symbols": ["Au", "Au", "Au", "Au", "Au", "Au", "Au", "Au", "Au", "Au", "Au", "Au", "Au", "Au", "Au", "Au", "Au", "Au", "Au", "Au", "Au", "Au", "Au", "Au"], "cell": [[5.832217, -0.0, -0.0], [2.916108, 5.050848, -0.0], [-1.458054, 0.841808, 14.285955]], "positions": [[0.0, 0.0, 0.0], [1.458054, 2.525424, -0.0], [2.916108, -0.0, -0.0], [4.374163, 2.525424, -0.0], [1.458054, 0.841808, 2.380993], [2.916108, 3.367232, 2.380993], [4.374163, 0.841808, 2.380993], [5.832217, 3.367232, 2.380993], [2.916108, 1.683616, 4.761985], [4.374163, 4.20904, 4.761985], [5.832217, 1.683616, 4.761985], [7.290271, 4.20904, 4.761985], [4.374163, 2.525424, 7.142978], [5.832217, 5.050848, 7.142978], [1.458054, 2.525424, 7.142978], [2.916108, 5.050848, 7.142978], [5.832217, 3.367232, 9.52397], [4.374163, 0.841808, 9.52397], [2.916108, 3.367232, 9.52397], [1.458054, 0.841808, 9.52397], [1.458054, 4.20904, 11.904963], [0.0, 1.683616, 11.904963], [4.374163, 4.20904, 11.904963], [2.916108, 1.683616, 11.904963]]}, "relaxed_by_dft_angstrom": {"symbols": ["Au", "Au", "Au", "Au", "Au", "Au", "Au", "Au", "Au", "Au", "Au", "Au", "Au", "Au", "Au", "Au", "Au", "Au", "Au", "Au", "Au", "Au", "Au", "Au"], "cell": [[5.832217, 0.0, 0.0], [2.916108, 5.050848, 0.0], [-1.458054, 0.841808, 14.285955]], "positions": [[-7.6e-05, 4.4e-05, 0.008715], [1.457978, 2.525468, 0.008715], [2.916033, 4.4e-05, 0.008715], [4.374087, 2.525468, 0.008715], [1.45807, 0.841799, 2.394103], [2.916124, 3.367223, 2.394103], [4.374178, 0.841799, 2.394103], [5.832232, 3.367223, 2.394103], [2.916099, 1.683621, 4.766628], [4.374153, 4.209045, 4.766628], [5.832208, 1.683621, 4.766628], [7.290262, 4.209045, 4.766628], [4.374172, 2.525419, 7.138335], [5.832226, 5.050843, 7.138335], [1.458063, 2.525419, 7.138335], [2.916117, 5.050843, 7.138335], [5.832201, 3.367241, 9.51086], [4.374147, 0.841817, 9.51086], [2.916093, 3.367241, 9.51086], [1.458039, 0.841817, 9.51086], [1.45813, 4.208996, 11.896248], [7.6e-05, 1.683572, 11.896248], [4.374238, 4.208996, 11.896248], [2.916184, 1.683572, 11.896248]]}}, {"cell": "close-packed stack, one W, with no fault", "dft_version": "0.2.0", "k_mesh": [11, 11, 4], "energy_eV": -313155.33455540455, "stress_GPa": [[-0.4726, -0.0, -0.0], [-0.0, -0.4726, -0.0], [-0.0, -0.0, 0.1285]], "total_site_moment_bohr_magnetons": 2.52, "start_made_by": "the ideal lattice", "start_angstrom": {"symbols": ["W", "Au", "Au", "Au", "Au", "Au", "Au", "Au", "Au", "Au", "Au", "Au", "Au", "Au", "Au", "Au", "Au", "Au", "Au", "Au", "Au", "Au", "Au", "Au"], "cell": [[5.827974, -0.0, -0.0], [2.913987, 5.047174, -0.0], [0.0, 0.0, 14.275563]], "positions": [[0.0, 0.0, 0.0], [1.456994, 2.523587, -0.0], [2.913987, -0.0, -0.0], [4.370981, 2.523587, -0.0], [1.456994, 0.841196, 2.37926], [2.913987, 3.364782, 2.37926], [4.370981, 0.841196, 2.37926], [5.827974, 3.364782, 2.37926], [2.913987, 1.682391, 4.758521], [4.370981, 4.205978, 4.758521], [5.827974, 1.682391, 4.758521], [7.284968, 4.205978, 4.758521], [4.370981, 2.523587, 7.137781], [2.913987, 0.0, 7.137781], [1.456994, 2.523587, 7.137781], [0.0, 0.0, 7.137781], [5.827974, 3.364782, 9.517042], [4.370981, 0.841196, 9.517042], [2.913987, 3.364782, 9.517042], [1.456994, 0.841196, 9.517042], [7.284968, 4.205978, 11.896302], [5.827974, 1.682391, 11.896302], [4.370981, 4.205978, 11.896302], [2.913987, 1.682391, 11.896302]]}, "relaxed_by_dft_angstrom": {"symbols": ["W", "Au", "Au", "Au", "Au", "Au", "Au", "Au", "Au", "Au", "Au", "Au", "Au", "Au", "Au", "Au", "Au", "Au", "Au", "Au", "Au", "Au", "Au", "Au"], "cell": [[5.827974, 0.0, 0.0], [2.913987, 5.047174, 0.0], [0.0, 0.0, 14.275563]], "positions": [[0.0, -0.0, -0.0], [1.456994, 2.523587, -0.0], [2.913987, -0.0, -0.0], [4.370981, 2.523587, -0.0], [1.438832, 0.83071, 2.328496], [2.913987, 3.385754, 2.328496], [4.389143, 0.83071, 2.328496], [5.827974, 3.364782, 2.430699], [2.913987, 1.682391, 4.710604], [4.365689, 4.209033, 4.761722], [5.827974, 1.676281, 4.761722], [7.29026, 4.209033, 4.761722], [4.370981, 2.523587, 7.137781], [2.913987, -0.0, 7.137781], [1.456994, 2.523587, 7.137781], [0.0, -0.0, 7.137781], [5.827974, 3.364782, 9.564959], [4.376273, 0.83814, 9.513841], [2.913987, 3.370893, 9.513841], [1.451702, 0.83814, 9.513841], [7.30313, 4.216464, 11.947066], [5.827974, 1.661419, 11.947066], [4.352819, 4.216464, 11.947066], [2.913987, 1.682391, 11.844863]]}}, {"cell": "close-packed stack, one W in layer 1 from a fault", "dft_version": "0.2.0", "k_mesh": [11, 11, 4], "energy_eV": -313155.2132406794, "stress_GPa": [[-0.3167, -0.0063, -0.1292], [-0.0063, -0.324, 0.0746], [-0.1292, 0.0746, -0.1377]], "total_site_moment_bohr_magnetons": 2.35, "start_made_by": "the ideal lattice", "start_angstrom": {"symbols": ["W", "Au", "Au", "Au", "Au", "Au", "Au", "Au", "Au", "Au", "Au", "Au", "Au", "Au", "Au", "Au", "Au", "Au", "Au", "Au", "Au", "Au", "Au", "Au"], "cell": [[5.827974, -0.0, -0.0], [2.913987, 5.047174, -0.0], [-1.456994, 0.841196, 14.275563]], "positions": [[0.0, 0.0, 0.0], [1.456994, 2.523587, -0.0], [2.913987, -0.0, -0.0], [4.370981, 2.523587, -0.0], [1.456994, 0.841196, 2.37926], [2.913987, 3.364782, 2.37926], [4.370981, 0.841196, 2.37926], [5.827974, 3.364782, 2.37926], [2.913987, 1.682391, 4.758521], [4.370981, 4.205978, 4.758521], [5.827974, 1.682391, 4.758521], [7.284968, 4.205978, 4.758521], [4.370981, 2.523587, 7.137781], [5.827974, 5.047174, 7.137781], [1.456994, 2.523587, 7.137781], [2.913987, 5.047174, 7.137781], [5.827974, 3.364782, 9.517042], [4.370981, 0.841196, 9.517042], [2.913987, 3.364782, 9.517042], [1.456994, 0.841196, 9.517042], [1.456994, 4.205978, 11.896302], [0.0, 1.682391, 11.896302], [4.370981, 4.205978, 11.896302], [2.913987, 1.682391, 11.896302]]}, "relaxed_by_dft_angstrom": {"symbols": ["W", "Au", "Au", "Au", "Au", "Au", "Au", "Au", "Au", "Au", "Au", "Au", "Au", "Au", "Au", "Au", "Au", "Au", "Au", "Au", "Au", "Au", "Au", "Au"], "cell": [[5.827974, 0.0, 0.0], [2.913987, 5.047174, 0.0], [-1.456994, 0.841196, 14.275563]], "positions": [[-0.00412, 0.002379, 0.012994], [1.445614, 2.530157, 0.003964], [2.911129, -0.009808, 0.007012], [4.378046, 2.530966, 0.007012], [1.440537, 0.830875, 2.339066], [2.914697, 3.384195, 2.339066], [4.392505, 0.828768, 2.339387], [5.825522, 3.366198, 2.430521], [2.91577, 1.681362, 4.715063], [4.368848, 4.207209, 4.770748], [5.830733, 1.67667, 4.758802], [7.291302, 4.20645, 4.758802], [4.371227, 2.519065, 7.133781], [5.832013, 5.049222, 7.133781], [1.460162, 2.521758, 7.127131], [2.913313, 5.047563, 7.140157], [5.839006, 3.358413, 9.519894], [4.370981, 0.841196, 9.519827], [2.904531, 3.357598, 9.513233], [1.458488, 0.852977, 9.513233], [1.45655, 4.233468, 11.942681], [-0.024028, 1.66903, 11.942681], [4.371703, 4.205561, 11.844923], [2.927114, 1.674812, 11.941865]]}}, {"cell": "close-packed stack, one W in layer 2 from a fault", "dft_version": "0.2.0", "k_mesh": [11, 11, 4], "energy_eV": -313155.256577083, "stress_GPa": [[-0.3382, -0.0053, -0.1181], [-0.0053, -0.3443, 0.0682], [-0.1181, 0.0682, -0.1971]], "total_site_moment_bohr_magnetons": 2.42, "start_made_by": "the ideal lattice", "start_angstrom": {"symbols": ["Au", "Au", "Au", "Au", "W", "Au", "Au", "Au", "Au", "Au", "Au", "Au", "Au", "Au", "Au", "Au", "Au", "Au", "Au", "Au", "Au", "Au", "Au", "Au"], "cell": [[5.827974, -0.0, -0.0], [2.913987, 5.047174, -0.0], [-1.456994, 0.841196, 14.275563]], "positions": [[0.0, 0.0, 0.0], [1.456994, 2.523587, -0.0], [2.913987, -0.0, -0.0], [4.370981, 2.523587, -0.0], [1.456994, 0.841196, 2.37926], [2.913987, 3.364782, 2.37926], [4.370981, 0.841196, 2.37926], [5.827974, 3.364782, 2.37926], [2.913987, 1.682391, 4.758521], [4.370981, 4.205978, 4.758521], [5.827974, 1.682391, 4.758521], [7.284968, 4.205978, 4.758521], [4.370981, 2.523587, 7.137781], [5.827974, 5.047174, 7.137781], [1.456994, 2.523587, 7.137781], [2.913987, 5.047174, 7.137781], [5.827974, 3.364782, 9.517042], [4.370981, 0.841196, 9.517042], [2.913987, 3.364782, 9.517042], [1.456994, 0.841196, 9.517042], [1.456994, 4.205978, 11.896302], [0.0, 1.682391, 11.896302], [4.370981, 4.205978, 11.896302], [2.913987, 1.682391, 11.896302]]}, "relaxed_by_dft_angstrom": {"symbols": ["Au", "Au", "Au", "Au", "W", "Au", "Au", "Au", "Au", "Au", "Au", "Au", "Au", "Au", "Au", "Au", "Au", "Au", "Au", "Au", "Au", "Au", "Au", "Au"], "cell": [[5.827974, 0.0, 0.0], [2.913987, 5.047174, 0.0], [-1.456994, 0.841196, 14.275563]], "positions": [[0.012316, 0.014321, 0.058624], [1.450749, 2.505761, 0.058624], [2.884364, 0.017103, 0.060835], [4.369958, 2.524177, -0.040827], [1.454182, 0.842819, 2.393597], [2.911417, 3.366266, 2.386791], [4.368696, 0.84213, 2.389434], [5.826022, 3.366294, 2.389434], [2.89806, 1.672201, 4.710705], [4.371842, 4.224867, 4.710705], [5.848038, 1.670807, 4.712109], [7.281222, 4.208141, 4.811292], [4.372651, 2.522622, 7.08835], [5.825203, 5.048774, 7.145126], [1.463913, 2.516372, 7.131044], [2.923695, 5.044789, 7.131044], [5.828892, 3.356715, 9.498408], [4.378426, 0.844435, 9.498408], [2.917388, 3.362819, 9.517917], [1.455804, 0.841883, 9.508338], [1.44806, 4.211136, 11.89982], [0.001556, 1.681493, 11.900246], [4.38273, 4.209909, 11.8978], [2.916458, 1.67025, 11.8978]]}}, {"cell": "close-packed stack, one W in layer 3 from a fault", "dft_version": "0.2.0", "k_mesh": [11, 11, 4], "energy_eV": -313155.28455568163, "stress_GPa": [[-0.3178, -0.0134, -0.1275], [-0.0134, -0.3333, 0.0736], [-0.1275, 0.0736, -0.1503]], "total_site_moment_bohr_magnetons": 2.37, "start_made_by": "the ideal lattice", "start_angstrom": {"symbols": ["Au", "Au", "Au", "Au", "Au", "Au", "Au", "Au", "W", "Au", "Au", "Au", "Au", "Au", "Au", "Au", "Au", "Au", "Au", "Au", "Au", "Au", "Au", "Au"], "cell": [[5.827974, -0.0, -0.0], [2.913987, 5.047174, -0.0], [-1.456994, 0.841196, 14.275563]], "positions": [[0.0, 0.0, 0.0], [1.456994, 2.523587, -0.0], [2.913987, -0.0, -0.0], [4.370981, 2.523587, -0.0], [1.456994, 0.841196, 2.37926], [2.913987, 3.364782, 2.37926], [4.370981, 0.841196, 2.37926], [5.827974, 3.364782, 2.37926], [2.913987, 1.682391, 4.758521], [4.370981, 4.205978, 4.758521], [5.827974, 1.682391, 4.758521], [7.284968, 4.205978, 4.758521], [4.370981, 2.523587, 7.137781], [5.827974, 5.047174, 7.137781], [1.456994, 2.523587, 7.137781], [2.913987, 5.047174, 7.137781], [5.827974, 3.364782, 9.517042], [4.370981, 0.841196, 9.517042], [2.913987, 3.364782, 9.517042], [1.456994, 0.841196, 9.517042], [1.456994, 4.205978, 11.896302], [0.0, 1.682391, 11.896302], [4.370981, 4.205978, 11.896302], [2.913987, 1.682391, 11.896302]]}, "relaxed_by_dft_angstrom": {"symbols": ["Au", "Au", "Au", "Au", "Au", "Au", "Au", "Au", "W", "Au", "Au", "Au", "Au", "Au", "Au", "Au", "Au", "Au", "Au", "Au", "Au", "Au", "Au", "Au"], "cell": [[5.827974, 0.0, 0.0], [2.913987, 5.047174, 0.0], [-1.456994, 0.841196, 14.275563]], "positions": [[-0.002841, 0.00164, 0.058374], [1.459274, 2.52227, -0.003623], [2.909736, 0.006965, 0.007905], [4.362823, 2.523786, 0.007905], [1.47229, 0.852932, 2.440981], [2.911471, 3.345667, 2.440981], [4.348431, 0.854215, 2.441013], [5.829948, 3.363643, 2.338184], [2.91385, 1.68247, 4.763872], [4.371179, 4.205864, 4.761799], [5.827842, 1.683372, 4.76135], [7.284053, 4.205602, 4.76135], [4.355599, 2.511752, 7.084666], [5.830533, 5.066412, 7.084666], [1.478797, 2.510999, 7.084791], [2.909969, 5.049494, 7.18133], [5.830231, 3.363479, 9.458153], [4.367784, 0.843041, 9.522509], [2.917465, 3.356602, 9.502542], [1.465817, 0.842274, 9.502542], [1.457185, 4.203744, 11.88862], [0.002031, 1.683342, 11.88862], [4.373552, 4.204494, 11.877054], [2.914622, 1.682025, 11.900039]]}}], "run_times": ["r²SCAN equation of state in the DFT code (1 atoms): 14 s on 16 vCPUs (Intel Xeon).", "vibrations with the learned potential PET-OMat (108 atoms): 68 s on 16 vCPUs (Intel Xeon).", "search for sites, and vibrations, with the learned potential PET-OMat (108 atoms): 72 s on 16 vCPUs (AMD EPYC).", "r²SCAN relaxation, 2 runs (24 to 108 atoms): 36 to 155 s each on 16 vCPUs (AMD EPYC).", "r²SCAN relaxation, 6 runs (24 to 108 atoms): 46 to 838 s each on 60 vCPUs (AMD EPYC).", "search for states of lower symmetry with the learned potential PET-OMat (24 atoms): 16 s on 16 vCPUs (AMD EPYC)."]}